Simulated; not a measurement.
{"formula": "Cu3NiO6", "space_group": "Cmmm", "property": "magnetic ground state among collinear orders", "method": {"name": "r²SCAN+U (U = 2.4 eV on Ni)", "program": "dft", "known_error": "On oxides and halides with a U in our tests, it told rightly whether a magnet has a net moment or is an antiferromagnet in 158 of 184, missed measured ordered moments by 0.3 μB on average, and gave an order to 10 of 11 that really have none. Its competing phases and elements may have used one too. Put on one zero, their energies agreed within 0.13 meV per atom in nine of ten, but about one magnetic run in fifty ended in another state."}, "notes": ["The moments are spins alone, and a site's is that within a sphere whose radius is about 0.4 of its atom's shortest bond.", "A label such as Cu2 counts that element's sites, in the structure's order.", "The polarisation is averaged over about 0.1 eV.", "Moments that are too large can reverse the polarisation's sign, as they do in iron."], "caution": "Some of these results are doubtful; see the notes after them.", "structure": {"cell": {"a": 7.055, "b": 9.473, "c": 2.922}, "sites": [["Cu", "2a", 0, 0, 0], ["Cu", "4f", 0.25, 0.25, 0.5], ["Ni", "2b", 0.5, 0, 0], ["O", "4j", 0, 0.3648, 0.5], ["O", "8p", 0.1876, 0.1286, 0]], "relaxed_in": "r²SCAN+U (U = 2.4 eV on Ni)", "starting_structure": "a calculated one from the Alexandria database"}, "values": {"magnetic_order": "ferrimagnetic", "kind_of_order_is_decided_in_this_method": true, "net_moment_μB_per_formula_unit": 2.06, "magnetisation_T": 0.25, "site_moments_μB": {"Cu2": 0.82, "Ni": -1.31, "O1": 0.42, "O2": 0.22}, "spin_polarisation_at_fermi_level_percent": 28, "list_of_orders": [{"order": "the ground state's order (spins opposed in none of the Cu2–Cu2 pairs at 2.89 Å, all of the Cu2–Ni pairs at 3.30 Å and none of the Cu2–Cu2 pairs at 3.56 Å)", "energy_meV_per_magnetic_atom": -43}, {"order": "spins opposed in none of the Cu2–Cu2 pairs at 2.89 Å, half of the Cu2–Ni pairs at 3.30 Å and none of the Cu2–Cu2 pairs at 3.56 Å", "energy_meV_per_magnetic_atom": -25}, {"order": "spins opposed in none of the Cu2–Cu2 pairs at 2.89 Å, half of the Cu2–Ni pairs at 3.30 Å and all of the Cu2–Cu2 pairs at 3.56 Å", "energy_meV_per_magnetic_atom": -5.0}, {"order": "parallel spins", "energy_meV_per_magnetic_atom": 0}, {"order": "spins opposed in all of the Cu2–Cu2 pairs at 2.89 Å, half of the Cu2–Ni pairs at 3.30 Å and all of the Cu2–Cu2 pairs at 3.56 Å", "energy_meV_per_magnetic_atom": 0.5}]}, "ground_state": {"method": "r²SCAN+U", "program": "dft", "energy_above_hull_meV_per_atom": 88}, "notes_on_the_results": {"notes": ["By their coarse meshes of k-points, the list's energies can be several meV off.", "Spins are parallel out to 2.92 Å, and opposed in all of the Cu2–Ni pairs at 3.29 Å and in none of the Cu2–Cu2 pairs at 3.53 Å.", "This is the lowest state found from 13 collinear starts. The list's distances and energies, per magnetic atom, are from rougher runs with fewer k-points, on the structure relaxed from parallel spins. With the two compared states relaxed and with the full k-points, this state lies 51 meV per magnetic atom below parallel spins. The list leaves out further states, from +2.5 up. The atoms that count as magnetic here are 2/3 of the Cu and all of the Ni.", "The electrons with a U may settle in several states, and this is the lowest that a search found in this cell.", "The crystal comes out as a metal with its U, which suits insulators: a U favours moments, and an order of charges or orbitals that would open a gap can be missed."]}}